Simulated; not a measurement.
{"formula": "LaY2Ni", "space_group": "Cmcm", "property": "orbital make-up of the electronic states", "method": {"name": "r²SCAN, with Löwdin's projections of the states", "program": "our DFT code", "known_error": "In our tests on 61 crystals, our DFT code and VASP agreed within 0.05 eV on a centre and 1 point on a share nine times in ten, but another choice of orbitals often changes a share by 10 to 60% of itself, and typically moves a centre by 0.1 eV, or by 0.3 for an early metal's d and 0.7 for a metal's p."}, "notes": ["Our DFT code projects the states on free atoms' orbitals, made orthogonal by Löwdin's method, and our own script averages over energy, so counts and shares are approximate.", "A shell's centre is the mean energy of the middle 80% of its filled states, over all its element's atoms, and its marks are the means around their 10% and 90% points. Its count includes its share of the bonds, so a formally empty shell has one too.", "Energies are from the Fermi level, and states are counted down to −12 eV, or −17 for La 5d and Y 4d. A shell may have gaps between its marks, so its centre is a mean and needn't be a level. Weight in a distant band can pull a mark far out, and the centre too.", "Densities of states are of both spins, and are converged to about 5%, except beside narrow peaks and in dips. Those at the Fermi level are averaged over about 0.1 eV, so beside a steep edge they take in its tail.", "The rest of the states lies in shells that aren't named, such as most elements' outer s, or in no orbital, as between the atoms. Most metals' empty p shells aren't projected on, so their neighbours' counts and shares take in part of that weight.", "The d shells of La and Y are wide enough to take in part of the neighbours' states, so their weight in the filled states and at the Fermi level can be too high.", "The f shell of La is empty in the free atom, so its count is mixed in from other states, and its weight in the filled states and at the Fermi level depends much on the projection."], "caution": "The crystal's structure or ground state is in some doubt; see the notes after the results.", "values": {"filled_shells": {"La 5d": {"electrons_per_atom": 2.5, "centre_eV": -1.32, "lower_mark_eV": -2.9, "upper_mark_eV": -0.2}, "La 4f": {"electrons_per_atom": 0.1, "centre_eV": -1.11, "lower_mark_eV": -2.4, "upper_mark_eV": -0.1}, "Y 4d": {"electrons_per_atom": 2.0, "centre_eV": -1.3, "lower_mark_eV": -2.8, "upper_mark_eV": -0.2}, "Ni 3d": {"electrons_per_atom": 8.8, "centre_eV": -2.05, "lower_mark_eV": -2.4, "upper_mark_eV": -1.4}}, "states_at_the_fermi_level_per_eV_per_atom": 0.95, "mean_states_per_eV_per_atom_in_ranges_from_the_fermi_level": {"−1.5 to 0 eV": 0.92, "−0.3 to 0 eV": 1.13, "0 to 0.3 eV": 0.92, "0 to 1.5 eV": 1.21}, "shares_at_the_fermi_level_percent": {"Y 4d": 49, "La 5d": 25, "Ni 3d": 7, "La 4f": 3, "the rest": 16}, "states_at_the_fermi_level_per_eV_per_atom_of_its_element": {"La 5d": 0.95, "La 4f": 0.099, "Y 4d": 0.92, "Ni 3d": 0.28}}, "structure": {"cell": {"a": 3.682, "b": 12.539, "c": 9.82}, "sites": [["La", "4c", 0, 0.0857, 0.25], ["Y", "8f", 0, 0.3571, 0.0729], ["Ni", "4c", 0, 0.7599, 0.25]], "relaxed_in": "r²SCAN", "starting_structure": "a calculated one from the Alexandria database"}, "ground_state": {"method": "r²SCAN", "program": "our DFT code", "energy_above_hull_meV_per_atom": 38, "magnetic_order": "ferromagnetic", "kind_of_order_is_decided_in_this_method": false}, "notes_on_the_results": {"notes": ["Within 1.5 eV of the Fermi level the density of states, per eV and atom and averaged over about 0.1 eV, is highest (1.42) at +0.70 eV. Within 1.5 eV of the Fermi level it is lowest (0.62) at −1.15 eV.", "The remaining notes are on the crystal's structure and ground state.", "Another structure of this formula, one from Alexandria in space group Pnma, lies 31 meV per atom below the crystal.", "DFT often gives a metal weak moments that the real one lacks, so this one's may not be real."]}, "run_times": {"this_property": ["Our DFT code, r²SCAN single point with density of states (8 atoms, 400 k-points, 2,527-point k-mesh for the density of states, spin-polarised): 2.5 min on 16 vCPUs (Intel Xeon)."]}}